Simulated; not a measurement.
{"formula": "CaGaSn", "space_group": "P6_3/mmc", "property": "surface energy and work function", "of": {"face": "(1 0 -1 4)", "termination": "Ga, with Sn at 0.36 Å beneath it as cut"}, "method": {"name": "r²SCAN on a slab", "program": "dft", "known_error": "In our r²SCAN tests, work functions were 0.2 eV too low on average and up to 0.7 (37 faces of 16 crystals), and five elements' mean surface energies within 21% of measurement; compounds' are untested."}, "notes": ["The surface stress is rough: in our test on one face of a metal, it went from 0.8 to 1.9 N/m with the mesh and the thickness.", "The cut breaks 11.4 Ca–Sn (3.29 to 3.53 Å), 5.7 Ca–Ga (2.98 Å), 3.8 Ga–Sn (2.74 Å) and 1.9 Ga–Ga (2.96 Å) bonds per nm², for the two new faces together.", "The slab is bare and stoichiometric. A learned potential (PET-OMat) chose its cut and starting positions, from which r²SCAN relaxed it. A reconstruction may have been missed, and no other thickness was tried.", "The values leave out spin–orbit coupling."], "caution": "Some of these results are doubtful; see the notes after them.", "structure": {"cell": {"a": 4.468, "c": 17.753}, "sites": [["Ca", "2a", 0, 0, 0], ["Ca", "2b", 0, 0, 0.25], ["Ga", "4f", "1/3", "2/3", 0.1665], ["Sn", "4f", "1/3", "2/3", 0.6146]], "relaxed_in": "r²SCAN", "starting_structure": "a calculated one from the Materials Project", "slab": {"atoms": 48, "thickness_A": 11.7, "surface_cell": {"a": 4.47, "b": 23.55, "gamma": 90.0}}}, "values": {"surface_energy_J_per_m2": 0.66, "work_function_eV": 4.05, "tensile_surface_stress_averaged_over_directions_N_per_m": 1.1, "outer_atoms_move_out_from_slab_middle_A": {"Ga": -0.68}}, "ground_state": {"method": "r²SCAN", "program": "dft", "energy_above_hull_meV_per_atom": 0, "magnetic_order": "none"}, "notes_on_the_results": {"notes": ["Relaxing moves Ga atoms by up to 1.4 Å, so the values are of a face that has rearranged, and may no longer end as it was cut."]}, "run_times": {"this_property": ["The learned potential PET-OMat, first guess at the structure, which DFT may not use (12 atoms): 15 s on 4 vCPUs (AMD EPYC).", "The learned potential PET-OMat, screening and relaxations of candidate slabs, 3 runs (at most 112 atoms): from 31 s (1 face) to 5.2 min (14 faces) on 16 vCPUs (AMD EPYC), summing to 6.6 min.", "r²SCAN relaxation in a fixed cell, 4 runs (cell with vacuum): from 66 s (36 atoms, 27 k-points, 5 steps) to 2.2 min (48 atoms, 18 k-points, 7 steps) on 16 vCPUs (AMD EPYC), summing to 6.4 min.", "r²SCAN single point, 7 runs: from 41 s (24 atoms, 91 k-points, cell with vacuum) to 1.9 min (36 atoms, 52 k-points, cell with vacuum) on 16 vCPUs (AMD EPYC), summing to 7.9 min.", "r²SCAN single point with band energies (24 atoms, 91 k-points, bands at 26 k-points, cell with vacuum): 54 s on 16 vCPUs (AMD EPYC).", "Together these used 5.8 vCPU-hours.", "These runs were for 4 cuts of its faces together."]}}